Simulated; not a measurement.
{"formula": "TlMnScS3", "space_group": "Cmcm", "property": "effective masses", "method": {"name": "r²SCAN without spin–orbit coupling or phonons, as the bare bands' conductivity masses, averaged over each edge's carriers at 300 K", "program": "The DFT code and BoltzTraP2 26.3.1", "known_error": "We have no test on magnets, whose masses depend strongly on the functional."}, "notes": ["A carrier's mass is the harmonic mean over directions.", "The distance to the next band is the least at one k-point, among the states within 0.1 eV of the edge.", "The masses are averaged over magnetic domains.", "The moments are held in their order, which a real crystal may have lost at 300 K. Another order, even of nearly the same energy, can halve or double a heavy mass.", "The remaining notes are on the crystal's structure and ground state.", "r²SCAN can choose the wrong magnetic order, or give one to a crystal that really has none."], "caution": "The crystal's structure or ground state is in some doubt; see the notes after the results.", "structure": {"cell": {"a": 3.812, "b": 14.134, "c": 10.205}, "sites": [["Tl", "4c", 0, 0.2634, 0.25], ["Mn", "4c", 0, 0.5486, 0.25], ["Sc", "4a", 0, 0, 0], ["S", "4c", 0, 0.9475, 0.25], ["S", "8f", 0, 0.3783, 0.5459]], "relaxed_in": "r²SCAN", "starting_structure": "a calculated one from the Alexandria database"}, "values": {"electron_mass_mₑ": 2.3, "electron_masses_by_direction_mₑ": {"along c": 1.5, "along a": 1.9, "along b": 9.4}, "electron_density_of_states_mass_mₑ": 5.6, "effective_density_of_conduction_states_at_300_K_per_cm3": 3.3e+20, "distance_to_the_next_conduction_band_of_its_spin_eV": 0.0, "hole_mass_mₑ": 1.2, "hole_masses_by_direction_mₑ": {"along c": 1.1, "along b": 1.1, "along a": 1.6}, "hole_density_of_states_mass_mₑ": 1.3, "effective_density_of_valence_states_at_300_K_per_cm3": 3.8e+19, "distance_to_the_next_valence_band_of_its_spin_eV": 0.34}, "ground_state": {"method": "r²SCAN", "program": "dft", "energy_above_hull_meV_per_atom": 43, "magnetic_order": "antiferromagnetic"}, "notes_on_the_results": {"notes": ["The magnetic cell is twice as large as the crystal's primitive cell. That folds the bands, so the next band can be the same one, brought from another wavevector.", "The remaining notes are on the crystal's structure and ground state.", "Without a U, the gap in r²SCAN of a compound with moments on an open d shell can be several times too narrow."]}, "run_times": {"this_property": ["r²SCAN single point with band energies, 7 runs (24 atoms, 72 k-points, spin-polarised): from 39 s (bands at 39 k-points) to 13 min (bands at 320 k-points) on 16 vCPUs, summing to 24 min.", "BoltzTraP2, band interpolation and Boltzmann transport (24 atoms, 16 bands, 772 irreducible k-points): 23 s on 4 vCPUs (AMD EPYC).", "Together these used 6.4 vCPU-hours."]}}